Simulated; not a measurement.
{"film": "amorphous In–Ga–Zn oxide (In:Ga:Zn = 4:2:3)", "defect": "one added H", "method": "Plane-wave PAW DFT in VASP 6.6.1, with the potentials In_d, Ga_d_GW, Zn, O and H, at 450 eV, in a periodic amorphous cell of about 72 metal atoms, made self-consistent at the one k-point (¼, ¼, ¼). Each run begins with a rough one in PBEsol, which in a charged cell gives a BRMIX warning, as it starts from neutral atoms. Every run is a single point at a structure that r²SCAN relaxed in our DFT code, in a cell that a learned potential had quenched. A defect's structure is a minimum from a search about one site. It needn't be the lowest there, nor its charge the stable one. The cell has one defect for about 100 O, and a uniform background cancels any charge. Its O are matched to the perfect film's by the least movement, which also names any vacant site, and a distance from the defect is from the nearest of that site and its H. r²SCAN and LAK are meta-GGAs, and HSE06 is a screened hybrid. A shift is a core electron's binding energy, as XPS sees it, less its element's mean in the perfect cell. An initial-state shift has no hole, and is that of the depth of r²SCAN's 1s level, for the metals too. A shift with the hole comes from the cost in total energy of taking an electron from one atom's O 1s, In 3d, Ga 2p or Zn 2p shell and out of the cell, while the valence electrons relax, without spin, and the atoms and the other core electrons are held. That cost less the 1s level's depth is set against its mean over eight O, or two atoms of that metal, drawn at random from the perfect cell, and the difference is added to the initial-state shift. A defect's cell is aligned with the perfect one on the levels of the half of the atoms that lie furthest from the defect. The atoms described are any hydroxyl's O, the nearest metal to any H on metal and, where electrons are trapped, the nearby metal or pair of metals whose spheres gain most s electrons in r²SCAN. Beside an H, those must also match the metals that hold the electrons in our DFT code. If that leaves no O or no metal, the most changed one is added, which is that within 4 Å whose 1s level the defect moves most, up or down. In, Ga and Zn count as bonded to O within 2.65, 2.35 and 2.5 Å, and to H within 2.45, 2.2 and 2.25, and H to O within 1.3.", "film's_making": "The film is modelled by 6 cubic, periodic and stoichiometric cells of 168 atoms, with no surface and no hydrogen of their own. A learned potential cooled each from a melt, at 10 K/ps from 1,900 to 700 K, at no pressure. 2 more of this film's cells were dropped for beginning to crystallise. r²SCAN relaxed the cells to zero pressure, though a cube keeps a shear stress of about 1 GPa, and aged them: it put a vacancy (neutral, and +2) or a proton at each O, or a hydride beside each metal atom, relaxed, undid that and relaxed again, and kept any form that was over 0.04 eV lower with no O–O or metal–metal bond. A wider search can still find lower ones. A sputtered or ALD film isn't made so, and its structure may differ.", "known_errors": "An initial-state shift can have the wrong sign beside a defect: in our first 450 or so defects, r²SCAN's hole added 0.4 to 1.0 eV at a hydroxyl, and took 0.3 to 1.0 eV from a metal with trapped electrons, 0.2 ± 0.1 from a hydride's metal and 0.1 ± 0.2 from an O beside a vacancy. Beside a charged defect that was alone, with no free carriers, the shifts would be roughly 0.2 eV higher for each positive charge and lower for each negative one, which can be 100% of them, and that isn't added. The few drawn atoms leave the zero of the shifts with a hole unsure by about 0.04 eV, or 8% of a shift of 0.5 eV. In five defects' cells, a cutoff of 600 eV or four k-points moved r²SCAN's shifts by at most 0.01 eV, or 2% of their mean size. Between gases, such shifts were within about 5% of those of PySCF with all electrons, though each metal had only two or three gases. No larger cell was tried, and no second code has repeated a film.", "lab_check": "Against hydroxyls' measured O 1s shifts in eight crystalline hydroxides and oxyhydroxides, r²SCAN's were 14% (0.16 eV) off on average, mostly too small, which passes our bar of 25%. LAK's and HSE06's were 12% off. In amorphous InGaZnO₄, ZnGa₂O₄ and ZnAl₂O₄, seven separations of O 1s from a metal's line, less the same in that metal's own oxide, were 92% (0.23 eV) off in r²SCAN, which misses that bar, though the sources themselves scatter by 0.1 to 0.3 eV. The shifts of metal–metal bonds in GaSe and InSe had the right sign and were 33% too small, but are too few for a test. No shift at a vacancy or a hydride was checked.", "series": "XPS shifts: added H atoms in amorphous In–Ga–Zn oxide (In:Ga:Zn = 4:2:3)", "cell": {"name": "cell 4, site 132", "atoms_with_no_defect": "In32 Ga16 Zn24 O96", "side_Å": 12.96, "film's_density_g/cm³": 6.04}, "charge": "−1", "hydrogen_is": "H on metal", "atoms_within_4_Å_of_the_defect_or_described_below,_by_their_numbers_in_this_cell,_xyz_in_Å": "H 168: 0.00 0.00 0.00; Zn 53: 1.28 -0.92 -0.42; In 21: -1.91 0.09 0.14; O 109: 0.84 1.61 -1.41; In 23: 0.53 2.27 0.58; O 132: 1.10 -2.03 1.30; O 121: -1.33 -0.84 2.14; O 92: -1.76 -1.98 -0.45; O 86: 1.64 0.94 1.97; O 148: -1.46 1.91 1.29; O 135: -2.41 0.84 -1.73; In 0: 0.54 -0.47 3.05; O 118: 3.11 0.06 -0.53; O 153: 1.44 -2.33 -1.74; In 24: -0.87 -2.82 1.35; In 18: -1.02 2.25 -2.40; O 103: -0.88 3.51 -0.66; In 8: -0.77 -3.14 -1.90; In 19: 2.89 1.74 -1.81; Zn 63: 3.51 0.30 1.49", "about_this_form": ["This form came from a search for H on metal, which usually isn't the lowest at this charge: in r²SCAN a hydroxyl beside a metal–metal bond is often lower.", "The film doesn't go back once this defect is undone, so its changes include a lasting rearrangement."], "atoms": [{"line": "O 1s of atom 109", "is": "the most changed O within 4 Å", "neighbours_(and_how_many_O_each_metal_has)": "In at 2.09 Å (5 O), In at 2.12 Å (5 O), In at 2.20 Å (6 O); H at 2.30 Å", "from_the_defect_Å": 2.3, "in_the_perfect_film": "Zn at 2.04 Å (5 O), In at 2.22 Å (6 O), In at 2.25 Å (5 O), In at 2.34 Å (6 O)", "moved_from_there_Å": 0.69, "initial-state_shift_in_r²SCAN_eV": -0.53, "of_which_the_change_from_the_perfect_film_eV": -0.61, "shift_with_the_hole_eV": {"r²SCAN": -0.84, "LAK": -0.85, "HSE06": -0.82}}, {"line": "Zn 2p of atom 53", "is": "the nearest metal to an H on metal", "neighbours": "O at 1.94, 2.06 and 2.08 Å; H at 1.63 Å; nearest metal In at 3.13 Å", "from_the_defect_Å": 1.63, "in_the_perfect_film": "O at 1.97, 2.04, 2.05, 2.26 and 2.26 Å; nearest metal In at 3.15 Å", "moved_from_there_Å": 0.25, "initial-state_shift_in_r²SCAN_eV": 0.45, "of_which_the_change_from_the_perfect_film_eV": 0.56, "shift_with_the_hole_eV": {"r²SCAN": 0.05, "LAK": 0.08, "HSE06": 0.02}}], "other_atoms_within_4_Å": {"columns": "the atom (and its neighbours), its distance from the defect in Å, its initial-state shift in r²SCAN, and the change in that from the perfect film, in eV", "rows": ["In 21 (5 O and 1 H, was 5 O) 1.92 -0.35 -0.13", "In 23 (5 O and 1 H, was 6 O) 2.40 0.11 0.33", "O 132 (In3Zn) 2.65 -0.20 0.04", "O 121 (In4) 2.66 -0.16 0.01", "O 92 (In3, was In3Zn) 2.69 -0.73 -0.35", "O 86 (In2Zn2) 2.73 -0.12 0.14", "O 148 (In2Zn2, was In2Zn) 2.73 -0.20 0.35", "O 135 (In3) 3.09 -0.48 -0.03", "In 0 (5 O) 3.13 0.24 0.04", "O 118 (In2Zn2) 3.15 0.48 0.23", "O 153 (In2Zn2) 3.25 -0.20 0.34", "In 24 (6 O) 3.25 -0.61 -0.06", "In 18 (6 O) 3.45 -0.25 0.01", "O 103 (In2GaZn) 3.68 -0.23 -0.05", "In 8 (6 O) 3.75 -0.29 0.06", "In 19 (5 O) 3.83 -0.06 -0.29", "Zn 63 (5 O) 3.83 -0.17 0.12"]}, "initial-state_shifts_in_r²SCAN_of_the_cell's_96_O": {"mean_change_from_the_perfect_film_of_the_10_within_4_Å_eV": 0.01, "greatest_eV": {"here": 0.9, "at_the_same_sites_in_the_perfect_film": 0.89}, "number_over_+0.8_eV": {"here": 2, "at_the_same_sites_in_the_perfect_film": 2}}, "rough_addition_to_the_shifts_beside_the_defect_if_it_were_alone,_with_no_background_or_free_carriers,_as_a_point_charge_in_the_film's_calculated_static_permittivity_eV": -0.2, "mean_seconds_for_one_hole_on_16_vCPUs,_with_the_last_two_starting_from_r²SCAN's_orbitals": {"the start in PBEsol": 220, "r²SCAN": 341, "LAK": 446, "HSE06": 2567}, "run_times": ["r²SCAN ground state, with core levels and field gradients, in VASP, 2 runs (168 to 169 atoms): 431 to 632 s each on 16 vCPUs (AMD EPYC).", "single points with a core hole in r²SCAN, then LAK, then HSE06, in VASP, 2 runs (169 atoms): 3,406 to 3,748 s each on 16 vCPUs (AMD EPYC).", "LAK ground state, with core levels and field gradients, in VASP (169 atoms): 1,215 s on 16 vCPUs (Intel Xeon).", "HSE06 ground state, with core levels and field gradients, in VASP (169 atoms): 3,156 s on 16 vCPUs (AMD EPYC)."]}